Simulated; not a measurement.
{"step": "AlH(CH3)2* → Al(CH3)2* + H*", "covered_by": "Rh*, 16 in the cell, or 15.8 a nm²", "face": "RhAl(110)", "about": "Part of a network of reactions for the thermal atomic layer deposition of RhAl on itself. The slab was cut from the crystal at rev-vdW-DF2's lattice (a = 2.990 Å), and is 6.4 Å thick, with its lowest 50% of atoms held and Al and Rh outermost. In rev-vdW-DF2 it had the lowest surface energy of 8 endings of 5 low-index faces that aren't polar, each in its smallest cell, at chemical potentials midway between those of the film's equilibria with its two neighbouring solids. In rev-vdW-DF2's tests of this slab with Cl, CO and an adatom, a finer k-mesh than the energies' moved an energy of adsorption by up to 0.04 eV (2.3%), a wider cell (where the site was the same) by 0.009 eV (0.5%), and more held layers by 0.06 eV (3.7%), where the percentages are of those energies' mean size.", "method": "Plane-wave PAW DFT in our DFT code. rev-vdW-DF2 made the structures and vibrations, from starts that learned potentials proposed, and r²SCAN+rVV10, optB88-vdW and RPBE are single points on those structures. optB88-vdW is close kin to rev-vdW-DF2, so their agreement shows little. RPBE has no dispersion, so it binds large fragments too weakly, to the slab and to each other. A star marks what is adsorbed. Energies are electronic, with no zero-point energy unless they say so. PET-MAD ran with D3 dispersion. The slab is Al32Rh32, with its lowest 32 atoms held, in a cell of 1.01 nm² by 25 Å, with a dipole correction. Its k-mesh is 2×2 shifted for structures and 3×3 for energies, which are extrapolated from a Gaussian smearing of 0.2 eV. Each energy had a search for lower electronic states. rev-vdW-DF2's also tested for a magnet, and the other methods have spin only where it found one. In a bond or a structure the slab's atoms are marked (s) and the layer's (l), and z is from the slab's highest atom under the layer alone. Atoms count as bonded within 1.22 times the sum of their covalent radii plus 0.1 Å, and hollows of different stacking aren't told apart. Wavenumbers are with the slab held still, so by the reduced mass the stretch of a bond to one of its atoms is too low, by up to about half where that atom is much the lighter. The layer is held still too, so the stretch of a heavy atom's bond to one of its light atoms can be several times too low. The layer serves as the surface. Its atoms stay near their places in the lowest arrangement found in which all touch the slab, and none of the slab's moves by over about 1.8 Å. Each energy is taken against that layer alone. Whatever the equation names is added to the whole layer. Whether such a layer would form, or last at a process's temperature, isn't tested here. Each reactant and product is at its lowest found, in a cell of its own with the whole layer.", "the_layer_alone_in_rev-vdW-DF2": {"copies_by_their_bonds": {"Rh to 1 Al and 2 Rh": 6, "Rh to 2 Al and 1 Rh": 6, "Rh to 2 Al and 2 Rh": 4}, "contacts_of_bonding_length_between_copies": {"Rh–Rh": 44}}, "search": "The learned potential PET-MAD began 18 scans and 40 guesses with the bonds half made, and refined the lowest. DFT tried 2 of its lowest paths, and a lower one may exist. Moves between sites are taken to be faster than the step.", "known_errors": ["Against 15 barriers of small molecules on Ru, Rh, Ir and NiAl, derived from measurements (three are those of functionals that match molecular beams, one of them RPBE), the mean absolute error was 0.41 eV (46% of the mean size) in rev-vdW-DF2, 0.50 (55%) in r²SCAN+rVV10, 0.35 (39%) in optB88-vdW and 0.16 (18%) in RPBE. On average rev-vdW-DF2 put the 7 from the gas 0.56 eV (77%) too low, the 5 splittings on the surface 0.29 eV (31%) too low and the 3 recombinations 0.28 eV (22%) too high. In rev-vdW-DF2, 29 differences between them of over 0.2 eV (0.87 on average) were 58% off, and 86% had the right sign. So rev-vdW-DF2 missed our pass mark (0.2 eV and 25%, with differences under 50% off and 85% right in sign). RPBE met it. Trends between faces are barely tested. No measured case had a halogen, a precursor or a large ligand, or was on Mo or a silicide.", "In all 26 whole reactions that were checked against tabulated enthalpies (of metal halides, carbonyls and RuO₄), all four methods put the way from the gaseous precursor to the film too far uphill, by a mean 1.6 to 1.9 eV a molecule (47% to 57% of the mean size). Their spread doesn't show this error, and how it's shared among the steps is unknown.", "That check is of clean faces. Among spectators only two values were checked, water's binding among O on Ru and CO's barrier to burning among O on Rh (with 0.44 of a layer, against the measured 0.5), and the mean absolute error was 0.18 eV (20% of the mean size) in rev-vdW-DF2, 0.33 (37%) in r²SCAN+rVV10, 0.18 (21%) in optB88-vdW and 0.27 (30%) in RPBE. These are too few for a pass.", "A lower arrangement may exist. A fragment that is no step's reactant has seldom had such a start.", "Of 161 random states and tops on covered faces, a search twice as long from another seed found one lower by over 0.1 eV for 29 (18%), by 1.12 eV at most, and only a higher one for 25. It found one for 1 of the 2 that had none.", "In 14 random cases with no spin in the narrower cells, VASP's r²SCAN+rVV10 gave the saddles' heights over their two ends within 0.008 eV of this program's on average (1.0% of their mean size), and 0.04 eV at worst."], "outcome": "The top is a saddle that was converged on DFT's forces, with a negative curvature along its mode. DFT relaxations from its two sides gave the structures before and after it. Those could stop at 0.05 eV/Å, so either may be a shelf and no true minimum. The Al–H distance is already 2.08 Å in the minimum before this saddle, as such a bond is stretched in the reactant too.", "top_above_the_reactants_eV": {"covered": {"rev-vdW-DF2": 0.03, "r²SCAN+rVV10": 0.05, "optB88-vdW": 0.04, "RPBE": 0.04, "range": "0.02 eV, of values near zero (0.02 eV without RPBE)"}, "clean": {"rev-vdW-DF2": 0.05, "r²SCAN+rVV10": 0.05, "optB88-vdW": 0.06, "RPBE": 0.04}}, "top_above_the_free_molecule_eV": {"covered": {"rev-vdW-DF2": -3.17, "r²SCAN+rVV10": -3.54, "optB88-vdW": -3.09, "RPBE": -2.18, "range": "1.36 eV, 45% of their mean size (0.45 eV without RPBE)", "signs": "agree"}, "clean": {"rev-vdW-DF2": -2.38, "r²SCAN+rVV10": -2.67, "optB88-vdW": -2.3, "RPBE": -1.65}}, "top_above_the_products_eV": {"covered": {"rev-vdW-DF2": -0.07, "r²SCAN+rVV10": -0.09, "optB88-vdW": -0.1, "RPBE": -0.09, "range": "0.03 eV, of values near zero (0.03 eV without RPBE)"}, "clean": {"rev-vdW-DF2": 0.03, "r²SCAN+rVV10": 0.11, "optB88-vdW": -0.06, "RPBE": -0.09}}, "reaction_energy_eV": {"covered": {"rev-vdW-DF2": 0.1, "r²SCAN+rVV10": 0.14, "optB88-vdW": 0.14, "RPBE": 0.13, "range": "0.04 eV, 31% of their mean size (0.04 eV without RPBE)", "signs": "agree"}, "clean": {"rev-vdW-DF2": 0.02, "r²SCAN+rVV10": -0.07, "optB88-vdW": 0.12, "RPBE": 0.13}}, "rise_of_the_top_from_the_clean_face_eV": {"rev-vdW-DF2": -0.79, "r²SCAN+rVV10": -0.87, "optB88-vdW": -0.79, "RPBE": -0.53, "range": "0.34 eV, 46% of their mean size (0.08 eV without RPBE)", "signs": "agree"}, "rates": {"about": "By transition-state theory, at kT/h over the highest in free energy of the top and the two sides, with no tunnelling, diffusion or count of equivalent paths. Where two fragments meet, a constant is per site, and is to be multiplied by both coverages. The adsorbate's atoms vibrate harmonically on a rigid slab, with imaginary modes and those under 50 cm⁻¹ raised to that, which understates the entropy of what is loosely bound. They leave out the layer's own vibrations and the entropy of its arrangements.", "°C": [200, 300, 400], "forward": {"rev-vdW-DF2_zero_point_change_to_the_top_eV": -0.04, "rev-vdW-DF2_prefactor_over_the_top_at_300_°C_per_s": "9.5e+12", "log10_rate_constant_per_s": {"rev-vdW-DF2": [12.0, 12.2, 12.4], "r²SCAN+rVV10": [11.6, 11.9, 12.1], "optB88-vdW": [11.6, 11.9, 12.1], "RPBE": [11.7, 12.0, 12.2], "range": [0.4, 0.3, 0.3], "range_without_RPBE": [0.4, 0.3, 0.3]}}, "backward": "In every method its free energy only falls, so it's at the theory's ceiling of kT/h, about 1e13 per s.", "from_the_gas": {"about": "Of an ideal gas that is trapped at every collision, and then either leaves or takes this step, on 15 sites a nm².", "collisions_per_site_and_s_at_10_Pa": [11000.0, 9600.0, 8900.0], "log10_chance_per_collision": {"rev-vdW-DF2": [0.0, 0.0, 0.0], "r²SCAN+rVV10": [0.0, 0.0, 0.0], "optB88-vdW": [0.0, 0.0, 0.0], "RPBE": [0.0, 0.0, 0.0], "range": [0.0, 0.0, 0.0], "range_without_RPBE": [0.0, 0.0, 0.0]}}}, "in_rev-vdW-DF2": {"apart": {"AlH(CH3)2*": "Al to 3 Rh; C to 1 Rh; H to 1 Rh", "Al(CH3)2*": "Al to 3 Rh; C to 1 Rh", "H*": "H to 3 Rh"}, "along_the_path": {"before": {"eV_against_the_top_on_the_structures_mesh": -0.02, "parting_Al1–H10_Å": 2.08, "bonded": "Al to 3 Rh; C to 1 Rh; H to 1 Rh"}, "top": {"eV_against_the_top_on_the_structures_mesh": 0.0, "parting_Al1–H10_Å": 2.44, "bonded": "Al to 3 Rh; C to 1 Rh; H to 1 Rh"}, "after": {"eV_against_the_top_on_the_structures_mesh": -0.03, "parting_Al1–H10_Å": 2.81, "bonded": "Al to 3 Rh; C to 1 Rh; H to 2 Rh"}}, "at_the_top": {"bonds_to_the_slab_Å": {"Al1–Rh(l)": [2.38, 2.48, 2.54], "C2–Rh(l)": [2.1], "H10–Rh(l)": [1.6]}, "own_bonds_Å": {"Al1–C2": 2.49, "Al1–C6": 1.95}, "bader_charge_e": 1.0, "bader_charges_e": {"Al1": 2.05, "C2": -0.26, "C6": -0.72}, "work_function_eV": {"the_layer_alone": 5.35, "with_it": 4.81}, "wavenumbers_cm-1": "298i 58 78 88 98 115 144 180 189 266 274 441 634 642 653 674 717 1169 1192 1361 1388 1393 1402 1880 2841 2875 2940 2990 3017 3021", "structure_Å": "Al1 0.00 0.00 3.98; C2 -2.31 -0.87 4.30; H3 -2.00 -1.76 4.87; H4 -2.11 0.04 4.90; H5 -3.42 -0.90 4.21; C6 0.66 -0.16 5.81; H7 0.54 -1.19 6.18; H8 1.73 0.09 5.83; H9 0.13 0.52 6.49; H10 -0.16 2.40 3.58; Rh(l) -1.60 -0.92 2.32; Rh(l) 1.00 -0.85 1.80; Rh(l) -0.17 1.58 2.20"}}, "notes": ["On the clean face, the Al–H distance is already 2.03 Å in the minimum before the saddle, which is past what counts as a bond. ", "Where a top lies below the reactants or the products, the barrier is only the rise to the higher of those."], "doubts": ["Some of these results are doubtful; see the notes after them."], "notes_on_the_results": {"doubts": ["AlH(CH3)2* has a pose 0.12 eV lower in rev-vdW-DF2 that counts as broken, though its Al–H distance is only 2.18 Å, so its energy depends on where a bond is taken to end.", "In rev-vdW-DF2 2 of 3 starts of AlH(CH3)2* didn't stay as they were. The lowest of those became Al(CH3)2* + H*, 0.12 eV below the given state, which may be short-lived.", "On PET-MAD 102 of 112 starts of AlH(CH3)2* broke up, so it may split as it lands. Its state is only the lowest that stayed whole.", "AlH(CH3)2* on the clean face is 0.44 eV higher in rev-vdW-DF2 in the lowest pose found with no bond past the usual limit.", "In rev-vdW-DF2 3 of 5 starts of Al(CH3)2* didn't stay as they were. The lowest of those became Al(CH3)* + CH3*, 0.39 eV below the given state, which may be short-lived."]}, "run_times": ["a search for a fragment's layers with the learned potential PET-MAD (88 atoms): 1,387 s on 16 vCPUs (AMD EPYC).", "anneals by molecular dynamics, and relaxations with a learned potential, and not DFT (80 atoms): 131 s on one shared H100.", "relaxations with a learned potential, and not DFT (80 atoms): 2 s on one shared H100.", "rev-vdW-DF2 relaxation of a slab in our DFT code, 5 runs (80 atoms): 70 to 222 s each on 16 vCPUs (AMD EPYC, Intel Xeon).", "rev-vdW-DF2 single point on a slab in our DFT code, with a search for lower electronic states, 4 runs (80 to 90 atoms): 24 to 343 s each on 16 vCPUs (AMD EPYC, Intel Xeon).", "a search for a fragment's poses with the learned potential PET-MAD (90 atoms): 1,409 s on 16 vCPUs (Intel Xeon).", "a search for a step's saddles with the learned potential PET-MAD (90 atoms): 1,038 s on 16 vCPUs (AMD EPYC).", "rev-vdW-DF2 search for a saddle and its ends in our DFT code, with the learned potential PET-MAD choosing the steps, 3 runs (90 atoms): 131 to 1,351 s each on 16 vCPUs (AMD EPYC, Intel Xeon).", "r²SCAN+rVV10 single point on a slab in our DFT code, with a search for lower electronic states, 2 runs (80 to 90 atoms): 100 to 124 s each on 16 vCPUs (AMD EPYC, Intel Xeon).", "optB88-vdW single point on a slab in our DFT code, with a search for lower electronic states, 2 runs (80 to 90 atoms): 48 to 55 s each on 16 vCPUs (AMD EPYC, Intel Xeon).", "RPBE single point on a slab in our DFT code, with a search for lower electronic states, 2 runs (80 to 90 atoms): 38 to 63 s each on 16 vCPUs (AMD EPYC, Intel Xeon).", "rev-vdW-DF2 force constants of an adsorbate by finite differences in our DFT code, 2 runs (90 atoms): 430 to 857 s each on 16 vCPUs (AMD EPYC, Intel Xeon)."]}